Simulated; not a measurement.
{"formula": "Ba2La4Bi3N2", "space_group": "I4/mmm", "property": "optical response and colour of a metal", "method": {"name": "r²SCAN+rVV10", "program": "dft", "known_error": "In our tests on 21 metals, its reflectance near 633 nm missed the measured one by 4 percentage points in the median, but by 19 to 28 in copper, TiN and AuAl₂, and in an earlier test by 38 in VN."}, "notes": ["The spectrum is that of independent particles, without local fields or spin–orbit coupling. The free electrons' damping isn't calculated, but taken as 0.1 eV. The transitions between bands are smeared by 0.1 eV, and their lifetimes, which would smooth peaks and dips, are left out.", "A reflectance is a flat surface's at normal incidence, and the colour is that of its mirror reflection in daylight. They and ε are means over polarisations. The film is free-standing and has that mean ε, and the sunlight is AM1.5G. The sphere is far smaller than the wavelength, and a value for a range is a mean over photon energy.", "r²SCAN+rVV10 misplaces the f levels of La, so the transitions from or to them are unreliable.", "The lowest plasmon is taken as the first energy at which ε₁ rises through zero with an ε₂ under 2, or under 5 if that zero is sharp. The strongest peak of energy loss can lie far higher. Over 8 eV ε₁ often grazes zero, so the plasmon can be many eV wide, and another zero could have counted. Its energy hasn't been tested against measurement."], "structure": {"cell": {"a": 5.031, "c": 27.68}, "sites": [["Ba", "4e", 0, 0, 0.3052], ["La", "8g", 0, 0.5, 0.0825], ["Bi", "2a", 0, 0, 0], ["Bi", "4e", 0, 0, 0.1703], ["N", "4e", 0, 0, 0.4046]], "relaxed_in": "r²SCAN+rVV10", "starting_structure": "a calculated one from the Alexandria database"}, "values": {"unscreened_plasma_energy_of_free_electrons_eV": 1.68, "least_unscreened_plasma_energy_over_polarisations_eV": 0.34, "polarisation_of_plasmon_and_onset": "across c", "lowest_plasmon_eV": 10.4, "interband_onset_eV": null, "reflectance_percent": {"450 nm": 40, "550 nm": 34, "633 nm": 31, "650 nm": 31}, "permittivity_at_633_nm": {"ε1": 9.6, "ε2": 5.6}, "interband_ε2": {"0.5 eV": 4.4, "0.75 eV": 1.3, "1 eV": 1.8, "1.25 eV": 6.1, "1.5 eV": 6.2, "2 eV": 5.4, "3 eV": 11, "5 eV": 9.1}, "colour_CIELAB": {"L*": 65, "a*": -1, "b*": -7, "C*": 7}, "sunlight_absorbed_by_an_opaque_piece_percent": 67, "daylight_through_a_10_nm_film_percent": 46, "width_of_hyperbolic_range_eV": 0.17, "absorption_of_a_small_sphere_in_water_um2_per_um3": {"400 to 700 nm": 9.0, "700 to 1350 nm": 3.2}, "mean_interband_ε2_from_800_to_2500_nm": 3.7}, "ground_state": {"method": "r²SCAN+rVV10", "program": "dft", "energy_above_hull_meV_per_atom": 81, "magnetic_order": "none"}, "notes_on_the_results": {"notes": ["The free electrons' plasma energy is 1.68 eV (2.0 across c and 0.3 along c). The plasmon is given for light polarised across c, where the crystal conducts best. That polarisation's ε₁ first rises through zero at 0.66 eV, but with an ε₂ of 3.5 that is too damped to count as a plasmon. With such a loss a zero counts only if its width is under a fifth of its energy, and this one's width is 0.21 eV, which depends on the assumed damping. The lowest zero that is sharp, or has little loss, is the plasmon at 10.40 eV.", "Up to 8 eV, the mean ε₂ of the transitions between bands has local peaks of 12 at 2.8 eV and 11 at 4.8 eV. For light polarised across c, the ε₂ of the transitions between bands is already over 1 at 0.3 eV, the lowest energy that is looked at, so no onset is given. A clear window, in which it stays under 1 just above the plasmon, is looked for only where the plasmon lies under 5 eV.", "At 633 nm, depending on the polarisation, it reflects 30% across c and 32% along c, a contrast of 2 points.", "Between 0.5 and 5 eV, a small sphere of it in water absorbs with its most prominent peak at 0.61 eV, where its cross-section for each volume is 8.7 μm² per μm³ and ε is −1.7 + 4.5i for the polarisation that absorbs most. By 5 eV that cross-section has risen further, to 56. The sphere's plasmon needs ε₁ near −3.5 and a small ε₂.", "From 0.3 eV, the lowest energy that is looked at, to 0.47 eV the crystal is hyperbolic: ε₁ is negative for one polarisation and positive for another, and in both larger in size than ε₂. The loss matters least at 0.30 eV, where ε is −28 + 22i across c and 15 + 3.7i along c. Its upper end is set by the negative ε₁, and just beyond it ε is −8.2 + 8.3i across c."]}, "run_times": {"this_property": ["r²SCAN+rVV10 single point with independent-particle optics (11 atoms, 243 k-points, 214 bands, k·p interpolation between the k-points): 5.0 min on 4 vCPUs (Intel Xeon)."]}}